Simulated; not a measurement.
{"formula": "Tl3Zn2NiF9", "space_group": "P-3m1", "property": "altermagnetism and spin splitting", "method": {"name": "r²SCAN+U (U = 2.4 eV on Ni)", "program": "dft", "known_error": "Its classing of a given order agreed with a second analysis for all 137 antiferromagnets in our tests, so it is as sure as the calculated order and structure."}, "notes": ["These values belong to the calculated collinear order, which may well not be the real one, and another order would have others.", "The values leave out spin–orbit coupling.", "The remaining notes are on the crystal's structure and ground state.", "In our tests on five chlorides and bromides, the gap in r²SCAN with a U was up to 1.5 eV too narrow. We have tested no fluoride, whose gap may be several eV too narrow.", "r²SCAN+U can choose the wrong magnetic order, or give one to a crystal that really has none."], "values": {"is_altermagnet": false, "largest_spin_moment_within_a_sphere_μB": 1.76}, "structure": {"cell": {"a": 5.813, "c": 7.12}, "sites": [["Tl", "1a", 0, 0, 0], ["Tl", "2d", "1/3", "2/3", 0.334], ["Zn", "2d", "1/3", "2/3", 0.8325], ["Ni", "1b", 0, 0, 0.5], ["F", "3e", 0.5, 0, 0], ["F", "6i", 0.1659, 0.8341, 0.6655]], "relaxed_in": "r²SCAN+U (U = 2.4 eV on Ni)", "starting_structure": "a calculated one from the Alexandria database"}, "ground_state": {"method": "r²SCAN+U", "program": "dft", "energy_above_hull_meV_per_atom": 1, "magnetic_order": "antiferromagnetic"}, "notes_on_the_results": {"notes": ["In the calculated order, spins are opposed in 2/3 of the Ni–Ni pairs at 5.81 Å and in all at 7.12 Å. The real crystal's pattern can be another.", "It isn't an altermagnet, since a translation takes one spin's atoms to the other's, which makes the two spins' bands the same at every k-point. None of the orders that were searched is one."]}}